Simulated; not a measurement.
{"formula": "Cs3NaSb2", "space_group": "C2/c", "property": "electric field gradients and quadrupole couplings", "method": {"name": "r²SCAN+rVV10", "program": "dft", "known_error": "In our tests on 74 crystals, 83 quadrupole couplings of various elements lay typically 10% from the measured ones, and within 25% four times in five, though small ones can be far off."}, "notes": ["The gradients are for atoms at rest. Vzz is the tensor's principal value of largest size. A coupling is the size of eQVzz/h, for the isotope's tabulated quadrupole moment Q (Stone, IAEA, INDC(NDS)-0833, 2021). A site's number counts its element's sites in the structure's order.", "Spin–orbit coupling is left out, which can move the gradients at and beside Sb. In our tests it moved some heavy elements' by next to nothing, and Bi's in Bi₂Se₃ by over half.", "The remaining notes are on the crystal's structure and ground state.", "Without spin–orbit coupling, a narrow gap in r²SCAN+rVV10 of a compound of Sb, Te, Hg or Tl can be too wide as well as too narrow."], "caution": "Some of these results are doubtful; see the notes after them.", "values": {"sites": {"Cs1": {"Vzz_1e21_V_per_m2": -8.25, "asymmetry": 0.69, "isotope": "133Cs", "quadrupole_coupling_size_MHz": 0.684, "highest_NQR_line_MHz": 0.139}, "Cs2": {"Vzz_1e21_V_per_m2": 5.89, "asymmetry": 0.83, "isotope": "133Cs", "quadrupole_coupling_size_MHz": 0.489, "highest_NQR_line_MHz": 0.097}, "Na": {"Vzz_1e21_V_per_m2": 1.28, "asymmetry": 0.21, "isotope": "23Na", "quadrupole_coupling_size_MHz": 3.21, "highest_NQR_line_MHz": 1.62}, "Sb": {"Vzz_1e21_V_per_m2": 43.8, "asymmetry": 0.18, "Vzz_axis": "towards a neighbouring Sb", "isotope": "121Sb", "quadrupole_coupling_size_MHz": 576, "highest_NQR_line_MHz": 172}}}, "structure": {"cell": {"a": 8.624, "b": 20.05, "c": 7.191, "beta": 125.09}, "sites": [["Cs", "4e", 0, 0.0069, 0.25], ["Cs", "8f", 0.2012, 0.1881, 0.1897], ["Na", "4e", 0, 0.5247, 0.25], ["Sb", "8f", 0.1551, 0.3834, 0.219]], "relaxed_in": "r²SCAN+rVV10", "starting_structure": "a calculated one from the Alexandria database"}, "ground_state": {"method": "r²SCAN+rVV10", "program": "dft", "energy_above_hull_meV_per_atom": 38, "magnetic_order": "none"}, "notes_on_the_results": {"notes": ["By Löwdin's projections, Sb's p orbital along the axis of Vzz holds 0.94 electrons, and the two across it 1.45 each on average. These counts move charge from anions to cations, so they compare only between sites with like neighbours, and to about 0.03 electron. In our tests such counts followed large changes of a gradient, but not always those of about 10%.", "Where the asymmetry is near 1, Vzz's sign and axis say little."]}, "run_times": {"this_property": ["r²SCAN+rVV10 single point with electric field gradients (12 atoms, 90 k-points): 8 s on 16 vCPUs (AMD EPYC).", "r²SCAN+rVV10 single point (12 atoms, 90 k-points): 15 s on 16 vCPUs (Intel Xeon).", "Together these used 6.1 vCPU-minutes."]}}